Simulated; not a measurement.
{"material": "amorphous Sr₀.₈Si₀.₂O₁.₂ on monolayer MoS₂", "family": "amorphous insulators on monolayer channels", "design": {"channel": "MoS2", "host": "Sr", "guest": "Si", "share": 0.2, "nitrogen": 0}, "what": "one periodic stack of amorphous Sr₀.₈Si₀.₂O₁.₂ and monolayer MoS₂, with two interfaces", "formula": "Mo12Sr40H8O64S24Si10", "method": "A stack is periodic, with one perfect trigonal prismatic sheet of 12 formula units between the two faces of a film of the insulator. The film was melted and quenched alone by the learned potential PET-MAD, with every mass set to 25 u, and four hydrogens on each face, which extra anions balance (two H₂O in an oxide). Restraints kept it within 21 Å, the anions apart, and each hydrogen on an anion near its face. That potential, with D3's dispersion, laid the sheet on the film and set the stack's height. Then r²SCAN+rVV10 relaxed its atoms for up to about eight steps at Γ, and r²SCAN at one other k-point lined up the sheet and the film's middle by the potentials at their atoms. The insulator's edges are medians over 6 cells of the glass alone, which PET-MAD quenched and r²SCAN relaxed. They are from PBE0 with 1/ε∞ of exact exchange, in one snapshot of PET-MAD's zero-point and 300 K vibrations. The sheet is cut from the 2H crystal, as r²SCAN+rVV10 relaxes that. Its edges are the free sheet's in HSE06, each moved as spin–orbit coupling moves r²SCAN's. The code is our DFT code, but for the crystal, the spin–orbit shifts and the glass's ε∞, which are VASP's.", "check_against_measurements": {"summary": "This method failed its check, against 20 barriers for holes by photoemission on MoS₂ and WS₂ of one or more layers. A change of insulator was 1.31 eV off (root mean square), where 0.5 was allowed and predicting no change gives 1.28. The values were 1.0 eV off, and the worst, one each of TiO₂ and ZnO, 2.5 eV. Three changes of channel on silica were 0.95 eV off, against 0.57. Six conduction edges by internal photoemission were from 0.4 eV too low to 1.4 eV too high. These figures are from before hydrogen was tethered to the anions in the melt. The channel's gap, which the barrier for electrons subtracts, is unchecked, as are the density, the permittivity and the bonds.", "properties": {}}, "caveats": ["The barriers rest on the dipoles of the film's faces, which the potential and the assumed amount of hydrogen set, and the standard errors leave that out. The potential feels no long-range field, and nothing keeps a film unpolarised. So a stack's barriers are for the film's middle, between faces whose own can differ by 2 eV. An insulator that is grown on a sheet may meet it quite differently, and its screening of the sheet's gap isn't included.", "A stack has a gap if r²SCAN gives it over 0.3 eV at its one k-point. The others are averaged in, and the mean is unsound if they are the majority.", "By our own rule, a cell is partly crystallised if its cations' strongest Bragg peak is over half a perfect crystal's. Glassy ones have 0.15 to 0.4 of it, and some lie between.", "The hybrid's gaps of these glasses can miss those of real films by about 2 eV either way. Silica's is 9.9 eV against a measured 8.9 (Afanas'ev and Stesmans, 2000).", "The quick quench leaves defects in some films, such as molecules of water, or silicon with under four anions."], "this_stack": {"electron_barrier_ev": null, "hole_barrier_ev": null, "r2scan_gap_at_one_k_point_ev": 0.066}, "mean_of_all_stacks": {"electron_barrier_ev": null, "hole_barrier_ev": null, "percent_with_a_gap": 6.25}, "partly_crystallised": false, "strongest_bragg_peak_of_the_cations": 0.211, "closest_pair_across_without_hydrogen": {"atoms": "S–O", "angstrom": 3.11}, "hydrogens_on_no_anion": 0, "oxygens_with_two_or_more_hydrogens": 0, "silicons_with_under_four_anions": 0, "quench_ps": 15.3, "structure_from_learned_potential": {"lattice_angstrom": [[11.0, 0.0, 0.0], [-5.5, 9.526, 0.0], [0.0, 0.0, 26.59]], "sites_fractional": [["Mo", 0.169, 0.6454, 0.0456], ["S", 0.8344, 0.3115, 0.9885], ["S", 0.8362, 0.3124, 0.106], ["Mo", 0.3354, 0.9781, 0.0467], ["S", 0.0007, 0.6441, 0.9876], ["S", 0.0052, 0.6468, 0.1046], ["Mo", 0.1687, 0.1441, 0.0475], ["S", 0.8358, 0.8123, 0.9879], ["S", 0.8362, 0.8129, 0.1047], ["Mo", 0.3346, 0.4783, 0.0466], ["S", 0.0037, 0.1459, 0.9883], ["S", 0.0006, 0.1457, 0.1049], ["Mo", 0.5019, 0.8133, 0.0458], ["S", 0.1677, 0.4768, 0.9881], ["S", 0.1688, 0.4803, 0.1044], ["Mo", 0.5031, 0.3118, 0.0488], ["S", 0.1699, 0.9792, 0.9882], ["S", 0.1686, 0.976, 0.105], ["Mo", 0.6686, 0.6455, 0.0464], ["S", 0.3379, 0.3102, 0.9907], ["S", 0.3351, 0.3133, 0.1063], ["Mo", 0.8349, 0.9788, 0.0463], ["S", 0.5009, 0.645, 0.9879], ["S", 0.5009, 0.6468, 0.1034], ["Mo", 0.6697, 0.1457, 0.0475], ["S", 0.3353, 0.8134, 0.9876], ["S", 0.3353, 0.8114, 0.1043], ["Mo", 0.8361, 0.4782, 0.0473], ["S", 0.5035, 0.1467, 0.9897], ["S", 0.5018, 0.1434, 0.1063], ["Mo", 0.0027, 0.8116, 0.0461], ["S", 0.668, 0.4758, 0.9897], ["S", 0.6692, 0.4808, 0.106], ["Mo", 0.0013, 0.3123, 0.0466], ["S", 0.6691, 0.9807, 0.9881], ["S", 0.6682, 0.9777, 0.1052], ["Si", 0.2825, 0.8624, 0.2948], ["O", 0.5199, 0.6714, 0.4291], ["Sr", 0.1629, 0.9479, 0.5894], ["Si", 0.8169, 0.6425, 0.615], ["O", 0.2909, 0.3469, 0.8818], ["O", 0.2169, 0.735, 0.7174], ["Sr", 0.6227, 0.1686, 0.3361], ["O", 0.7474, 0.3129, 0.4072], ["Sr", 0.0618, 0.7357, 0.478], ["O", 0.44, 0.9, 0.3118], ["Sr", 0.5464, 0.2421, 0.6076], ["O", 0.2603, 0.3511, 0.5606], ["Sr", 0.0469, 0.8195, 0.7294], ["Sr", 0.0511, 0.8453, 0.2287], ["O", 0.3464, 0.3478, 0.4628], ["Sr", 0.7269, 0.123, 0.4697], ["O", 0.941, 0.5689, 0.3749], ["O", 0.8301, 0.5268, 0.4671], ["Sr", 0.2323, 0.5533, 0.5324], ["O", 0.6184, 0.9365, 0.6811], ["Sr", 0.0439, 0.4022, 0.4041], ["O", 0.7327, 0.8167, 0.4818], ["Sr", 0.843, 0.9213, 0.6659], ["Sr", 0.9192, 0.4565, 0.2693], ["O", 0.8709, 0.2381, 0.3172], ["Sr", 0.0957, 0.6025, 0.642], ["O", 0.1666, 0.8187, 0.8303], ["O", 0.0907, 0.3993, 0.2291], ["O", 0.8765, 0.2214, 0.8048], ["O", 0.7814, 0.9238, 0.5744], ["O", 0.2362, 0.5081, 0.3458], ["Sr", 0.0394, 0.18, 0.8603], ["Sr", 0.7945, 0.2212, 0.6586], ["O", 0.5748, 0.686, 0.2171], ["Sr", 0.6727, 0.5565, 0.7281], ["Sr", 0.737, 0.3402, 0.7798], ["O", 0.5649, 0.6856, 0.3203], ["Sr", 0.6576, 0.5525, 0.274], ["Si", 0.5583, 0.7646, 0.4798], ["O", 0.3772, 0.3724, 0.2807], ["O", 0.7899, 0.4846, 0.6146], ["O", 0.18, 0.6152, 0.4517], ["O", 0.4825, 0.786, 0.7974], ["Si", 0.2311, 0.9883, 0.8227], ["O", 0.1415, 0.3218, 0.7745], ["O", 0.8135, 0.8049, 0.7537], ["Sr", 0.8838, 0.4154, 0.5432], ["O", 0.9754, 0.2404, 0.4803], ["O", 0.2645, 0.0245, 0.7624], ["O", 0.1813, 0.7999, 0.3478], ["O", 0.924, 0.7286, 0.3069], ["O", 0.9657, 0.7548, 0.6407], ["O", 0.6445, 0.5919, 0.884], ["O", 0.8874, 0.5878, 0.7803], ["O", 0.7416, 0.0265, 0.3826], ["Sr", 0.7249, 0.9545, 0.7768], ["Sr", 0.3346, 0.2672, 0.7517], ["Sr", 0.4152, 0.4583, 0.3704], ["O", 0.8587, 0.6052, 0.2128], ["Sr", 0.446, 0.5663, 0.8316], ["O", 0.0101, 0.3584, 0.6072], ["O", 0.6513, 0.3216, 0.2709], ["O", 0.3792, 0.0719, 0.8541], ["O", 0.9839, 0.9234, 0.5173], ["O", 0.0314, 0.1736, 0.3711], ["O", 0.7903, 0.6845, 0.5557], ["O", 0.3862, 0.0023, 0.6221], ["Sr", 0.0926, 0.0976, 0.4471], ["Sr", 0.4284, 0.9911, 0.7076], ["O", 0.534, 0.3995, 0.8013], ["Sr", 0.3308, 0.5806, 0.2637], ["O", 0.6742, 0.5138, 0.3886], ["O", 0.1478, 0.0993, 0.2103], ["Sr", 0.6361, 0.8827, 0.2701], ["Sr", 0.4917, 0.3142, 0.8839], ["Sr", 0.1661, 0.3214, 0.6597], ["O", 0.4144, 0.465, 0.6966], ["Sr", 0.752, 0.7928, 0.3785], ["Si", 0.9816, 0.27, 0.7555], ["Sr", 0.4141, 0.2152, 0.2326], ["O", 0.207, 0.7365, 0.2544], ["O", 0.8125, 0.9453, 0.8643], ["Sr", 0.3544, 0.7333, 0.3905], ["Si", 0.3359, 0.293, 0.5213], ["O", 0.6974, 0.1741, 0.5653], ["Sr", 0.4783, 0.5402, 0.6053], ["O", 0.4956, 0.363, 0.5446], ["O", 0.088, 0.0857, 0.6377], ["O", 0.4981, 0.6673, 0.5288], ["Sr", 0.1109, 0.5929, 0.7891], ["Sr", 0.5264, 0.9033, 0.5883], ["Sr", 0.121, 0.2312, 0.2809], ["Sr", 0.8837, 0.763, 0.8399], ["O", 0.9725, 0.3952, 0.726], ["Si", 0.0112, 0.7403, 0.3567], ["Sr", 0.3881, 0.8518, 0.8654], ["Si", 0.7914, 0.4767, 0.4089], ["Si", 0.8763, 0.1079, 0.3453], ["Si", 0.8236, 0.8414, 0.5348], ["O", 0.7, 0.6589, 0.6466], ["O", 0.1075, 0.0203, 0.8376], ["Sr", 0.4212, 0.6971, 0.7054], ["O", 0.0892, 0.6629, 0.5562], ["O", 0.2486, 0.1243, 0.5204], ["O", 0.2535, 0.5985, 0.8685], ["O", 0.6103, 0.2491, 0.7042], ["Sr", 0.0068, 0.1627, 0.561], ["Sr", 0.6116, 0.5302, 0.4813], ["O", 0.3365, 0.6448, 0.6208], ["O", 0.2788, 0.0002, 0.277], ["O", 0.9961, 0.8307, 0.4014], ["O", 0.8672, 0.9956, 0.303], ["O", 0.5253, 0.89, 0.4787], ["O", 0.9241, 0.1399, 0.7162], ["H", 0.8244, 0.5623, 0.1807], ["H", 0.0885, 0.3935, 0.193], ["H", 0.5888, 0.6889, 0.1814], ["H", 0.1173, 0.1272, 0.1809], ["H", 0.6536, 0.6325, 0.9167], ["H", 0.285, 0.3966, 0.9105], ["H", 0.7569, 0.9169, 0.8943], ["H", 0.2011, 0.5501, 0.8978]]}, "structure_after_r2scan": {"lattice_angstrom": [[11.0, 0.0, 0.0], [-5.5, 9.526, 0.0], [0.0, 0.0, 26.59]], "sites_fractional": [["Mo", 0.1561, 0.5752, 0.0444], ["S", 0.8227, 0.2411, 0.9854], ["S", 0.8237, 0.2417, 0.103], ["Mo", 0.3225, 0.9083, 0.0451], ["S", 0.9901, 0.575, 0.9855], ["S", 0.9901, 0.5749, 0.1031], ["Mo", 0.1564, 0.0738, 0.0445], ["S", 0.8237, 0.7415, 0.9849], ["S", 0.8221, 0.7421, 0.102], ["Mo", 0.3235, 0.4074, 0.0439], ["S", 0.991, 0.0752, 0.9851], ["S", 0.9884, 0.0735, 0.1023], ["Mo", 0.4893, 0.741, 0.0443], ["S", 0.1556, 0.4082, 0.986], ["S", 0.1564, 0.4073, 0.1023], ["Mo", 0.4903, 0.2411, 0.0446], ["S", 0.1569, 0.9079, 0.9857], ["S", 0.1551, 0.9075, 0.1036], ["Mo", 0.6559, 0.5751, 0.0436], ["S", 0.3232, 0.2396, 0.9862], ["S", 0.3239, 0.2413, 0.1029], ["Mo", 0.8228, 0.9082, 0.0433], ["S", 0.4887, 0.5746, 0.9853], ["S", 0.4892, 0.5737, 0.1025], ["Mo", 0.6568, 0.0752, 0.0444], ["S", 0.323, 0.7428, 0.9861], ["S", 0.323, 0.7409, 0.1034], ["Mo", 0.8242, 0.4082, 0.0443], ["S", 0.4895, 0.0739, 0.986], ["S", 0.4904, 0.075, 0.1035], ["Mo", 0.99, 0.7415, 0.0442], ["S", 0.6571, 0.4079, 0.9857], ["S", 0.6573, 0.4094, 0.1028], ["Mo", 0.9888, 0.2406, 0.044], ["S", 0.6548, 0.908, 0.9854], ["S", 0.6569, 0.908, 0.1025], ["Si", 0.281, 0.882, 0.2953], ["O", 0.5243, 0.6856, 0.4328], ["Sr", 0.1666, 0.9629, 0.5921], ["Si", 0.8146, 0.6559, 0.6191], ["O", 0.2836, 0.3563, 0.8846], ["O", 0.2095, 0.7465, 0.7179], ["Sr", 0.6503, 0.2059, 0.3338], ["O", 0.768, 0.3372, 0.4084], ["Sr", 0.0725, 0.7574, 0.4803], ["O", 0.4442, 0.9358, 0.3122], ["Sr", 0.5403, 0.2461, 0.6032], ["O", 0.2656, 0.3698, 0.5593], ["Sr", 0.0504, 0.842, 0.732], ["Sr", 0.0195, 0.9142, 0.2439], ["O", 0.3543, 0.3605, 0.4629], ["Sr", 0.7345, 0.1388, 0.4684], ["O", 0.9549, 0.5963, 0.3789], ["O", 0.8396, 0.5479, 0.4699], ["Sr", 0.2359, 0.5686, 0.5346], ["O", 0.6221, 0.954, 0.6812], ["Sr", 0.0512, 0.4169, 0.4055], ["O", 0.7374, 0.8366, 0.4855], ["Sr", 0.8554, 0.9467, 0.6691], ["Sr", 0.963, 0.5177, 0.2677], ["O", 0.8958, 0.2672, 0.3164], ["Sr", 0.08, 0.6091, 0.6446], ["O", 0.1654, 0.8297, 0.832], ["O", 0.1159, 0.4399, 0.2268], ["O", 0.8602, 0.2389, 0.8042], ["O", 0.793, 0.9475, 0.5781], ["O", 0.2426, 0.5199, 0.3446], ["Sr", 0.0398, 0.1959, 0.8567], ["Sr", 0.7869, 0.2329, 0.658], ["O", 0.5946, 0.7299, 0.2174], ["Sr", 0.6708, 0.6088, 0.7413], ["Sr", 0.7282, 0.3617, 0.7739], ["O", 0.5722, 0.7114, 0.3236], ["Sr", 0.6683, 0.5784, 0.2747], ["Si", 0.5621, 0.7824, 0.4825], ["O", 0.4, 0.4045, 0.282], ["O", 0.7926, 0.4995, 0.6156], ["O", 0.1898, 0.6343, 0.4526], ["O", 0.4751, 0.7824, 0.7941], ["Si", 0.2361, 0.0018, 0.8269], ["O", 0.1302, 0.36, 0.777], ["O", 0.8343, 0.8502, 0.7573], ["Sr", 0.8839, 0.428, 0.5436], ["O", 0.9806, 0.2546, 0.482], ["O", 0.2689, 0.0394, 0.7667], ["O", 0.1868, 0.8272, 0.3501], ["O", 0.9218, 0.7543, 0.3148], ["O", 0.9663, 0.7727, 0.6422], ["O", 0.6241, 0.6032, 0.8691], ["O", 0.8792, 0.6122, 0.7815], ["O", 0.7465, 0.038, 0.3726], ["Sr", 0.7186, 0.9731, 0.779], ["Sr", 0.3777, 0.265, 0.7274], ["Sr", 0.4274, 0.4788, 0.373], ["O", 0.8843, 0.6628, 0.2159], ["Sr", 0.3839, 0.5265, 0.8117], ["O", 0.0023, 0.3653, 0.6091], ["O", 0.6644, 0.3532, 0.2691], ["O", 0.3843, 0.0751, 0.8586], ["O", 0.99, 0.9383, 0.5213], ["O", 0.0376, 0.184, 0.3726], ["O", 0.7861, 0.7013, 0.5604], ["O", 0.3887, 0.0059, 0.6217], ["Sr", 0.1023, 0.1135, 0.4492], ["Sr", 0.4246, 0.9941, 0.7074], ["O", 0.5228, 0.3911, 0.7947], ["Sr", 0.353, 0.6138, 0.2639], ["O", 0.684, 0.5318, 0.3913], ["O", 0.1658, 0.1565, 0.2102], ["Sr", 0.6445, 0.9138, 0.2775], ["Sr", 0.4852, 0.3273, 0.8777], ["Sr", 0.1644, 0.3513, 0.6673], ["O", 0.412, 0.4945, 0.7066], ["Sr", 0.7595, 0.8104, 0.3829], ["Si", 0.9691, 0.2929, 0.7562], ["Sr", 0.4199, 0.2349, 0.2358], ["O", 0.2141, 0.7425, 0.261], ["O", 0.8121, 0.9688, 0.8668], ["Sr", 0.3632, 0.753, 0.3897], ["Si", 0.3441, 0.3114, 0.522], ["O", 0.6941, 0.1837, 0.5627], ["Sr", 0.4795, 0.5521, 0.6085], ["O", 0.5034, 0.3877, 0.5463], ["O", 0.1157, 0.1159, 0.6457], ["O", 0.5013, 0.6934, 0.5335], ["Sr", 0.0967, 0.6049, 0.7902], ["Sr", 0.5412, 0.9264, 0.5862], ["Sr", 0.1446, 0.2866, 0.2859], ["Sr", 0.8877, 0.7894, 0.8431], ["O", 0.9534, 0.4124, 0.7248], ["Si", 0.0185, 0.7662, 0.3618], ["Sr", 0.385, 0.8483, 0.8635], ["Si", 0.8045, 0.4992, 0.4115], ["Si", 0.8927, 0.1282, 0.3409], ["Si", 0.8293, 0.8599, 0.5386], ["O", 0.7, 0.6698, 0.6534], ["O", 0.1161, 0.0362, 0.8453], ["Sr", 0.4156, 0.7159, 0.704], ["O", 0.0898, 0.672, 0.5576], ["O", 0.2641, 0.1423, 0.5242], ["O", 0.2371, 0.5953, 0.8682], ["O", 0.5843, 0.2502, 0.6995], ["Sr", 0.0198, 0.1838, 0.5633], ["Sr", 0.6223, 0.5515, 0.4839], ["O", 0.3113, 0.6253, 0.6248], ["O", 0.2629, 0.0095, 0.2735], ["O", 0.0054, 0.8565, 0.4073], ["O", 0.8952, 0.0273, 0.2951], ["O", 0.5316, 0.9092, 0.478], ["O", 0.9238, 0.1641, 0.7171], ["H", 0.8545, 0.6278, 0.1824], ["H", 0.1128, 0.423, 0.1912], ["H", 0.6059, 0.7328, 0.1815], ["H", 0.1391, 0.1995, 0.1843], ["H", 0.6178, 0.6591, 0.8959], ["H", 0.2874, 0.433, 0.9035], ["H", 0.7543, 0.9476, 0.8963], ["H", 0.1763, 0.552, 0.8967]]}, "definitions": "The barrier for holes is the channel's valence edge less the insulator's, and that for electrons is the insulator's conduction edge less the channel's. By our own rule, the glass's valence edge passes over one filled level for every 20 anions, which in oxides usually puts it 0.2 to 0.7 eV under the highest, and with nitrogen can put it further. Its conduction edge passes over up to as many empty levels that are spread over fewer than ten atoms.", "notes_on_the_results": {"why_null": "Most of this design's stacks have no gap, so charge can cross their interfaces and pin the line-up. The mean barriers are left null, as are those of each stack with no gap."}, "run_times": ["r²SCAN and HSE06 on the channel in our DFT code, 2 runs (3 to 12 atoms): 8 to 30 s each on 16 vCPUs (AMD EPYC, Intel Xeon).", "melt, quench and vibrations of the glass with PET-MAD, 6 runs (99 atoms): 1,245 to 2,985 s each on 4 vCPUs (AMD EPYC).", "r²SCAN relaxation of the glass in our DFT code, 6 runs (99 atoms): 154 to 745 s each on 16 vCPUs (AMD EPYC, Intel Xeon).", "levels of the glass in our DFT code, once with HSE06 and twice with dielectric-dependent PBE0, 6 runs (99 atoms): 181 to 401 s each on 16 vCPUs (AMD EPYC, Intel Xeon).", "melt and quench of the film with PET-MAD, 16 runs (122 atoms): 2,081 to 2,317 s each on 4 vCPUs (AMD EPYC).", "relaxation of the sheet on the film with PET-MAD and D3, 16 runs (158 atoms): 270 to 605 s each on 4 vCPUs (AMD EPYC, Intel Xeon).", "r²SCAN+rVV10 relaxation of the stack in our DFT code, 16 runs (158 atoms): 66 to 121 s each on 16 vCPUs (AMD EPYC, Intel Xeon)."]}